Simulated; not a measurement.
{"formula": "NiRh4CuGa2", "space_group": "P4/mmm", "property": "magnetic moments under pressure", "method": {"name": "r²SCAN, from cells of slightly less and more volume with the shape and atoms relaxed, at 0 K", "program": "dft", "known_error": "In our tests of r²SCAN on three strongly magnetic metals, the net moment's fall with pressure was within 12% of the measured one in two of them, but three times too small in YFe₂, and in 29 crystals whose d ln m/d ln V was 1 or more, another meta-GGA found no magnetic order in half, and typically differed by a factor of two in the rest."}, "notes": ["The remaining notes are on the crystal's structure and ground state.", "r²SCAN can give a metal moments that are too large, or that the real one lacks, and can choose the wrong order."], "structure": {"cell": {"a": 4.189, "c": 5.939}, "sites": [["Ni", "1a", 0, 0, 0], ["Rh", "4i", 0, 0.5, 0.2474], ["Cu", "1d", 0.5, 0.5, 0.5], ["Ga", "1b", 0, 0, 0.5], ["Ga", "1c", 0.5, 0.5, 0]], "relaxed_in": "r²SCAN", "starting_structure": "a calculated one from the Open Quantum Materials Database"}, "values": {"log_moment_slope_with_log_volume": 1.0, "hydrostatic_bulk_modulus_GPa": 218}, "ground_state": {"method": "r²SCAN", "program": "dft", "energy_above_hull_meV_per_atom": 9, "magnetic_order": "ferromagnetic"}, "notes_on_the_results": {"notes": ["With 2% less and more volume (steps of 0.02 in ln V), and the shape and atoms relaxed, in the same magnetic order, the pressure changes by +4.58 and −4.15 GPa, which is a bulk modulus of 218 GPa. Each 1% of volume changes a by 0.33% and c by 0.34%.", "The integral of the spin density's size, which is 0.36 μB per atom, changes by −1.95% when squeezed and by +2.05% when stretched, so d ln m/d ln V is 1.00. The net moment changes by −0.035 and +0.036 μB per formula unit."]}, "run_times": {"this_property": ["r²SCAN relaxation in a fixed cell, 5 runs (8 atoms, 864 k-points, spin-polarised): from 14 s (2 steps) to 33 s (1 step) on 16 vCPUs (AMD EPYC), summing to 96 s."]}}